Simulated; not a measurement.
{"formula": "Hf6InSb2", "space_group": "P-62m", "property": "orbital make-up of the electronic states", "method": {"name": "r²SCAN, with Löwdin's projections of the states", "program": "our DFT code", "known_error": "In our tests on 61 crystals, our DFT code and VASP agreed within 0.05 eV on a centre and 1 point on a share nine times in ten, but another choice of orbitals often changes a share by 10 to 60% of itself, and typically moves a centre by 0.1 eV, or by 0.3 for an early metal's d and 0.7 for a metal's p."}, "notes": ["Our DFT code projects the states on free atoms' orbitals, made orthogonal by Löwdin's method, and our own script averages over energy, so counts and shares are approximate.", "A shell's centre is the mean energy of the middle 80% of its filled states, over all its element's atoms, and its marks are the means around their 10% and 90% points. Its count includes its share of the bonds, so a formally empty shell has one too.", "Energies are from the Fermi level, and states are counted down to −17 eV. A shell may have gaps between its marks, so its centre is a mean and needn't be a level. Weight in a distant band can pull a mark far out, and the centre too.", "Densities of states are of both spins, and are converged to about 5%, except beside narrow peaks and in dips. Those at the Fermi level are averaged over about 0.1 eV, so beside a steep edge they take in its tail.", "The rest of the states lies in shells that aren't named, such as most elements' outer s, or in no orbital, as between the atoms. Most metals' empty p shells aren't projected on, so their neighbours' counts and shares take in part of that weight.", "These states are calculated without spin–orbit coupling, which would split Hf 5d, In 5p and Sb 5p."], "structure": {"cell": {"a": 7.609, "c": 3.949}, "sites": [["Hf", "3f", 0.407, 0, 0], ["Hf", "3g", 0.745, 0, 0.5], ["In", "1a", 0, 0, 0], ["Sb", "2d", "1/3", "2/3", 0.5]], "relaxed_in": "r²SCAN", "starting_structure": "a calculated one from the Alexandria database"}, "values": {"filled_shells": {"Hf 5d": {"electrons_per_atom": 3.1, "centre_eV": -1.9, "lower_mark_eV": -5.7, "upper_mark_eV": -0.5}, "In 5s": {"electrons_per_atom": 1.1, "centre_eV": -6.7, "lower_mark_eV": -7.8, "upper_mark_eV": -3.4}, "In 5p": {"electrons_per_atom": 2.6, "centre_eV": -2.63, "lower_mark_eV": -5.3, "upper_mark_eV": -1.0}, "Sb 5s": {"electrons_per_atom": 1.4, "centre_eV": -10.67, "lower_mark_eV": -11.3, "upper_mark_eV": -8.3}, "Sb 5p": {"electrons_per_atom": 3.6, "centre_eV": -4.04, "lower_mark_eV": -5.6, "upper_mark_eV": -2.1}}, "states_at_the_fermi_level_per_eV_per_atom": 0.3, "mean_states_per_eV_per_atom_in_ranges_from_the_fermi_level": {"−1.5 to 0 eV": 0.96, "−0.3 to 0 eV": 0.4, "0 to 0.3 eV": 0.3, "0 to 1.5 eV": 0.69}, "shares_at_the_fermi_level_percent": {"Hf 5d": 90, "Sb 5p": 3, "In 5p": 1, "the rest": 5}, "states_at_the_fermi_level_per_eV_per_atom_of_its_element": {"Hf 5d": 0.41, "In 5s": 0.008, "In 5p": 0.036, "Sb 5s": 0.002, "Sb 5p": 0.04}}, "ground_state": {"method": "r²SCAN", "program": "our DFT code", "energy_above_hull_meV_per_atom": 49, "magnetic_order": "none"}, "notes_on_the_results": {"notes": ["Within 1.5 eV of the Fermi level the density of states, per eV and atom and averaged over about 0.1 eV, is highest (1.71) at −1.05 eV. It stays above half of that from −1.48 to −0.68 eV. Within 1.5 eV of the Fermi level it is lowest (0.27) at the upper end of that range."]}, "run_times": {"this_property": ["Our DFT code, r²SCAN single point with density of states (9 atoms, 324 k-points, 1,700-point k-mesh for the density of states): 64 s on 16 vCPUs (Intel Xeon)."]}}